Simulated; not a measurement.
{"formula": "PdV2O6", "space_group": "C2/c", "property": "orbital make-up of the electronic states", "method": {"name": "r²SCAN, with Löwdin's projections of the states", "program": "our DFT code", "known_error": "In our tests on 61 crystals, our DFT code and VASP agreed within 0.05 eV on a centre and 1 point on a share nine times in ten, but another choice of orbitals often changes a share by 10 to 60% of itself, and typically moves a centre by 0.1 eV, or by 0.3 for an early metal's d and 0.7 for a metal's p."}, "notes": ["Our DFT code projects the states on free atoms' orbitals, made orthogonal by Löwdin's method, and our own script averages over energy, so counts and shares are approximate.", "A shell's centre is the mean energy of the middle 80% of its filled states, over all its element's atoms, and its marks are the means around their 10% and 90% points. Its count includes its share of the bonds, so a formally empty shell has one too.", "What a shell has below the lowest energy that is counted, as in the 2s bands of N, O and F, is left out, so its count can be short.", "Energies are from the valence-band top, and states are counted down to −12 eV. A shell may have gaps between its marks, so its centre is a mean and needn't be a level. Weight in a distant band can pull a mark far out, and the centre too.", "The shares of the highest filled and the lowest empty state are means over any states that are degenerate with them. Those within 0.3 eV can differ, since a flatter band nearby can outweigh that state.", "The rest of the states lies in shells that aren't named, such as most elements' outer s, or in no orbital, as between the atoms. Most metals' empty p shells aren't projected on, so their neighbours' counts and shares take in part of that weight."], "caution": "The crystal's structure or ground state is in some doubt; see the notes after the results.", "values": {"filled_shells": {"Pd 4d": {"electrons_per_atom": 8.4, "centre_eV": -2.31, "lower_mark_eV": -6.0, "upper_mark_eV": -0.6}, "V 3d": {"electrons_per_atom": 2.9, "centre_eV": -4.71, "lower_mark_eV": -6.1, "upper_mark_eV": -1.9}, "O 2p": {"electrons_per_atom": 4.7, "centre_eV": -4.0, "lower_mark_eV": -6.0, "upper_mark_eV": -1.9}}, "shares_within_0.3_eV_of_the_valence_band_top_percent": {"Pd 4d": 74, "O 2p": 10, "V 3d": 7, "the rest": 9}, "shares_within_0.3_eV_of_the_conduction_band_bottom_percent": {"V 3d": 46, "Pd 4d": 28, "O 2p": 16, "the rest": 10}, "shares_of_the_highest_filled_state_percent": {"Pd 4d": 75, "O 2p": 13, "V 3d": 3, "the rest": 8}, "shares_of_the_lowest_empty_state_percent": {"V 3d": 55, "Pd 4d": 22, "O 2p": 15, "the rest": 7}}, "structure": {"cell": {"a": 10.116, "b": 8.434, "c": 5.916, "beta": 96.75}, "sites": [["Pd", "4e", 0, 0.0607, 0.25], ["V", "8f", 0.1991, 0.4038, 0.2287], ["O", "8f", 0.1351, 0.1081, 0.7385], ["O", "8f", 0.1426, 0.2191, 0.2374], ["O", "8f", 0.1453, 0.4905, 0.9598]], "relaxed_in": "r²SCAN", "starting_structure": "a calculated one from the Alexandria database"}, "ground_state": {"method": "r²SCAN", "program": "our DFT code", "energy_above_hull_meV_per_atom": 19, "magnetic_order": "none"}, "notes_on_the_results": {"notes": ["The remaining notes are on the crystal's structure and ground state.", "Learned potentials relaxed some other structures of this formula and put them higher, and DFT didn't calculate them, so one may still be lower.", "In our tests on compounds of Rh, Ir, Pd, Pt or Au with oxygen or a halogen, so narrow a gap in r²SCAN was typically 45 to 65% narrower than HSE06's, which may itself be too wide."]}, "run_times": {"this_property": ["Our DFT code, r²SCAN single point with density of states (18 atoms, 5×5×5 k-mesh, 810-point k-mesh for the density of states): 35 s on 16 vCPUs (AMD EPYC)."]}}